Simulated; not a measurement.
{"formula": "Cs2U3MoO12", "space_group": "R-3m", "property": "Bader charges", "method": {"name": "r²SCAN+U (U = 1 eV on uranium and 2.7 eV on Mo), with Bader's analysis of the density", "program": "our DFT code", "known_error": "In our tests on over 100 crystals, our DFT code's and VASP's mean charges of an element differed by 0.01 e in the median, and by about 0.3 e at most, in perchlorates, where our DFT code's match a calculation with all the electrons."}, "notes": ["A Bader charge is not an oxidation state: in a salt it's usually smaller, and in an alloy it also counts how the atoms share the space.", "Our own script averages the atoms' charges, and gives any maximum of the density on a bond between two like atoms of a non-metal or metalloid to those atoms.", "The values leave out spin–orbit coupling.", "The remaining notes are on the crystal's structure and ground state.", "The gap in r²SCAN+U may be too narrow, but a U on Mo or W can also open a gap in a crystal that is really a metal.", "r²SCAN+U can choose the wrong magnetic order, or give one to a crystal that really has none."], "values": {"mean_charges_e": {"Cs": 0.92, "U": 3.05, "Mo": 2.5, "O": -1.12}, "mean_basin_volumes_Å3": {"Cs": 40.7, "U": 14.3, "Mo": 10.4, "O": 16.3}}, "structure": {"cell": {"a": 7.897, "c": 18.353}, "sites": [["Cs", "6c", 0, 0, 0.372], ["U", "9d", 0.5, 0, 0.5], ["Mo", "3a", 0, 0, 0], ["O", "18h", 0.1204, 0.8796, 0.9371], ["O", "18h", 0.127, 0.873, 0.1934]], "relaxed_in": "r²SCAN+U (U = 1 eV on uranium and 2.7 eV on Mo)", "starting_structure": "a calculated one from the Alexandria database"}, "ground_state": {"method": "r²SCAN+U", "program": "our DFT code", "energy_above_hull_meV_per_atom": 67, "magnetic_order": "ferromagnetic"}, "run_times": {"this_property": ["Our DFT code, r²SCAN+U single point with Bader charges (18 atoms, 256 k-points, spin-polarised): 81 s on 16 vCPUs (Intel Xeon)."]}}